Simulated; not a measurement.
{"formula": "GeVF5", "space_group": "C2/c", "property": "magnetic ground state among collinear orders", "method": {"name": "r²SCAN+U (U = 1 eV on V)", "program": "dft", "known_error": "On oxides and halides with a U in our tests, it told rightly whether a magnet has a net moment or is an antiferromagnet in 158 of 184, missed measured ordered moments by 0.3 μB on average, and gave an order to 10 of 11 that really have none. Its competing phases and elements may have used one too. Put on one zero, their energies agreed within 0.13 meV per atom in nine of ten, but about one magnetic run in fifty ended in another state."}, "notes": ["The moments are spins alone, and a site's is that within a sphere whose radius is about 0.4 of its atom's shortest bond.", "In our tests on five chlorides and bromides, the gap in r²SCAN with a U was up to 1.5 eV too narrow. We have tested no fluoride, whose gap may be several eV too narrow."], "caution": "Some of these results are doubtful; see the notes after them.", "values": {"magnetic_order": "ferromagnetic", "kind_of_order_is_decided_in_this_method": false, "net_moment_μB_per_formula_unit": 2.0, "magnetisation_T": 0.24, "site_moments_μB": {"V": 1.52}, "list_of_orders": [{"order": "parallel spins", "energy_meV_per_magnetic_atom": 0}, {"order": "spins opposed in none of the V–V pairs at 3.68 Å, half at 5.29 Å and half at 5.81 Å", "energy_meV_per_magnetic_atom": 0.3}, {"order": "spins opposed in none of the V–V pairs at 3.68 Å, all at 5.29 Å and all at 5.81 Å", "energy_meV_per_magnetic_atom": 0.4}, {"order": "spins opposed in half of the V–V pairs at 3.68 Å, none at 5.29 Å and half at 5.81 Å", "energy_meV_per_magnetic_atom": 3.6}, {"order": "spins opposed in all of the V–V pairs at 3.68 Å, half at 5.29 Å and half at 5.81 Å", "energy_meV_per_magnetic_atom": 6.8}]}, "structure": {"cell": {"a": 7.805, "b": 7.132, "c": 7.359, "beta": 105.58}, "sites": [["Ge", "4e", 0, 0.4525, 0.25], ["V", "4a", 0, 0, 0], ["F", "4e", 0, 0.9135, 0.25], ["F", "8f", 0.0716, 0.2586, 0.1087], ["F", "8f", 0.2417, 0.0687, 0.5486]], "relaxed_in": "r²SCAN+U (U = 1 eV on V)", "starting_structure": "a calculated one from the Alexandria database"}, "ground_state": {"method": "r²SCAN+U", "program": "dft", "energy_above_hull_meV_per_atom": 35}, "notes_on_the_results": {"notes": ["By their coarse meshes of k-points, the list's energies can be several meV off.", "The magnetic order is undecided, since the lowest states are too close to rank with confidence. One of them has opposed spins and no net moment, and the values are for another. The pairs that F bridges at over 140° are V–F–V at 3.68 Å (143°).", "This is the lowest state found from 17 collinear starts. The list's distances and energies, per V, are from rougher runs with fewer k-points, on the structure relaxed from parallel spins. With the full k-points, and relaxed only where that promised a gain, the best other state lies 0.3 meV per V higher. The gap depends on the order: in r²SCAN+U and on the same k-points, another state, with opposed spins and no net moment, has a gap that is 0.10 eV wider. The list leaves out further states, from +3.6 up.", "The electrons with a U may settle in several states, and this is the lowest that a search found in this cell."]}}